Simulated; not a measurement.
{"formula": "Y3Pd2Au", "space_group": "P4/mmm", "property": "orbital make-up of the electronic states", "method": {"name": "r²SCAN, with Löwdin's projections of the states", "program": "our DFT code", "known_error": "In our tests on 61 crystals, our DFT code and VASP agreed within 0.05 eV on a centre and 1 point on a share nine times in ten, but another choice of orbitals often changes a share by 10 to 60% of itself, and typically moves a centre by 0.1 eV, or by 0.3 for an early metal's d and 0.7 for a metal's p."}, "notes": ["Our DFT code projects the states on free atoms' orbitals, made orthogonal by Löwdin's method, and our own script averages over energy, so counts and shares are approximate.", "A shell's centre is the mean energy of the middle 80% of its filled states, over all its element's atoms, and its marks are the means around their 10% and 90% points. Its count includes its share of the bonds, so a formally empty shell has one too.", "Energies are from the Fermi level, and states are counted down to −12 eV, or −17 for Y 4d. A shell may have gaps between its marks, so its centre is a mean and needn't be a level. Weight in a distant band can pull a mark far out, and the centre too.", "Densities of states are of both spins, and are converged to about 5%, except beside narrow peaks and in dips. Those at the Fermi level are averaged over about 0.1 eV, so beside a steep edge they take in its tail.", "The rest of the states lies in shells that aren't named, such as most elements' outer s, or in no orbital, as between the atoms. Most metals' empty p shells aren't projected on, so their neighbours' counts and shares take in part of that weight.", "The d shell of Y is wide enough to take in part of the neighbours' states, so its weight in the filled states and at the Fermi level can be too high.", "These states are calculated without spin–orbit coupling, which would split Au 5d."], "caution": "The crystal's structure or ground state is in some doubt; see the notes after the results.", "values": {"filled_shells": {"Y 4d": {"electrons_per_atom": 2.0, "centre_eV": -2.44, "lower_mark_eV": -5.0, "upper_mark_eV": -0.3}, "Pd 4d": {"electrons_per_atom": 9.3, "centre_eV": -3.38, "lower_mark_eV": -4.1, "upper_mark_eV": -2.5}, "Au 5d": {"electrons_per_atom": 9.6, "centre_eV": -5.22, "lower_mark_eV": -5.7, "upper_mark_eV": -4.2}}, "states_at_the_fermi_level_per_eV_per_atom": 0.61, "mean_states_per_eV_per_atom_in_ranges_from_the_fermi_level": {"−1.5 to 0 eV": 0.47, "−0.3 to 0 eV": 0.54, "0 to 0.3 eV": 0.66, "0 to 1.5 eV": 0.9}, "shares_at_the_fermi_level_percent": {"Y 4d": 59, "Pd 4d": 10, "Au 5d": 3, "the rest": 29}, "states_at_the_fermi_level_per_eV_per_atom_of_its_element": {"Y 4d": 0.72, "Pd 4d": 0.19, "Au 5d": 0.095}}, "structure": {"cell": {"a": 3.523, "c": 10.623}, "sites": [["Y", "1a", 0, 0, 0], ["Y", "2g", 0, 0, 0.3276], ["Pd", "2h", 0.5, 0.5, 0.1633], ["Au", "1d", 0.5, 0.5, 0.5]], "relaxed_in": "r²SCAN", "starting_structure": "a calculated one from the Alexandria database"}, "ground_state": {"method": "r²SCAN", "program": "our DFT code", "energy_above_hull_meV_per_atom": 43, "magnetic_order": "none"}, "notes_on_the_results": {"notes": ["Within 1.5 eV of the Fermi level the density of states, per eV and atom and averaged over about 0.1 eV, is highest (1.47) at +1.20 eV. It stays above half of that from +0.58 to +1.38 eV. Within 1.5 eV of the Fermi level it is lowest (0.30) at −1.35 eV.", "The remaining notes are on the crystal's structure and ground state.", "Another structure of this formula, one built by analogy with a form of Dy₃NiPd₂, in space group P2_1/m, lies 43 meV per atom below the crystal."]}, "run_times": {"this_property": ["Our DFT code, r²SCAN single point with density of states (6 atoms, 400 k-points, 2,527-point k-mesh for the density of states): 55 s on 4 vCPUs (Intel Xeon)."]}}